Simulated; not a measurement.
{"formula": "Cu2CoO4", "space_group": "Fd-3m", "property": "electric field gradients and quadrupole couplings", "method": {"name": "r²SCAN+U (U = 3 eV on Cu and 2.3 eV on Co)", "program": "dft", "known_error": "In our tests on 74 crystals, none a known magnet or with a U, 83 quadrupole couplings lay typically 10% from the measured ones, but small ones can be far off, and in four salts with nearly degenerate d orbitals Fe's Mössbauer splittings were mostly 1.6 to 3 times too large."}, "notes": ["The gradients are for atoms at rest. Vzz is the tensor's principal value of largest size. A coupling is the size of eQVzz/h, for the isotope's tabulated quadrupole moment Q (Stone, IAEA, INDC(NDS)-0833, 2021).", "The gradients are those of the magnetic state, whose order, uneven filling of the orbitals or slight distortion can give a site a gradient or an asymmetry that the structure's symmetry forbids. Where it makes a site's atoms differ, the largest is given. An NQR line leaves out the hyperfine field of that order, which would split it.", "The remaining notes are on the crystal's structure and ground state.", "r²SCAN+U can choose the wrong magnetic order, or give one to a crystal that really has none."], "caution": "Some of these results are doubtful; see the notes after them.", "structure": {"origin_choice": 2, "cell": {"a": 8.257}, "sites": [["Cu", "16c", 0, 0, 0], ["Co", "8b", 0.375, 0.375, 0.375], ["O", "32e", 0.2402, 0.2402, 0.2402]], "relaxed_in": "r²SCAN+U (U = 3 eV on Cu and 2.3 eV on Co)", "starting_structure": "a calculated one from the Open Quantum Materials Database"}, "values": {"sites": {"Cu": {"Vzz_1e21_V_per_m2": -0.68, "asymmetry": 0.0, "Vzz_axis": "along ⟨111⟩", "isotope": "63Cu", "quadrupole_coupling_size_MHz": 3.63, "highest_NQR_line_MHz": 1.82}, "Co": {"Vzz_1e21_V_per_m2": 0.0}, "O": {"Vzz_1e21_V_per_m2": 1.91, "asymmetry": 0.0, "isotope": "17O", "quadrupole_coupling_size_MHz": 1.18, "highest_NQR_line_MHz": 0.355}}}, "ground_state": {"method": "r²SCAN+U", "program": "dft", "energy_above_hull_meV_per_atom": 81, "magnetic_order": "ferrimagnetic"}, "notes_on_the_results": {"notes": ["Among the atoms of Cu, Vzz lies along 4 different directions.", "By Löwdin's projections, Cu's d orbitals hold 9.07 electrons, and dxy + dx²−y² − (dxz + dyz)/2 − dz² is +0.01, with z along the axis of Vzz. These counts move charge from anions to cations, so they compare only between sites with like neighbours, and to about 0.03 electron. A positive imbalance makes Vzz more positive, but uneven p orbitals, which aren't counted, often outweigh it.", "At O, a coarser mesh of k-points may change the gradient by up to a quarter, or by 0.04 × 10²¹ V/m² where it is small.", "The remaining notes are on the crystal's structure and ground state.", "The Co ions lie on a symmetry axis and, by a rough count from the net moment, may have their d level partly filled, and no run started from a Jahn–Teller distortion that alternates from ion to ion. So r²SCAN+U could have missed a gap that needs such a distortion, or an order of the orbitals or charges.", "The electrons with a U may settle in several states, and this is the lowest that a search found in this cell.", "The crystal comes out as a metal with its U, which suits insulators: a U favours moments, and an order of charges or orbitals that would open a gap can be missed."]}, "run_times": {"this_property": ["r²SCAN+U single point with electric field gradients (14 atoms, 11×11×11 k-mesh, spin-polarised): 24 s on 16 vCPUs (AMD EPYC).", "r²SCAN+U single point with electric field gradients (14 atoms, 9×9×9 k-mesh, spin-polarised): 42 s on 4 vCPUs (AMD EPYC).", "r²SCAN+U single point (14 atoms, 9×9×9 k-mesh, spin-polarised): 53 s on 4 vCPUs (AMD EPYC).", "Together these used 13 vCPU-minutes."]}}